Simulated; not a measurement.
{"series": "Be on In in InP", "what_changes": "the dopant's concentration, and with it the shape of its ordered array", "about": "These values are gathered from the members' own records, and the series may have further members that aren't given here. A pair of members is compared in the methods that have both. The methods disagree on it if two put it in opposite orders, each by more than any stated margin, and it's otherwise too close to tell if one is within that margin. Signs are counted likewise. A percentage is null where the mean size is within the margin. Agreement between methods doesn't show that they're right.", "quantities": [{"quantity": "free electrons for each dopant, with holes negative", "methods_and_checks": ["Plane-wave PAW calculations in VASP 6.6.1 (our patched build) of ordered supercells with the undoped lattice, on r²SCAN's structures (with rVV10 in a layered host), with no spin–orbit coupling. Our own script unfolds their bands onto the host's."], "members": [{"member": "1.56% of the In sites (3.1×10²⁰ cm⁻³)", "r²SCAN": -1.0, "TASK": -1.0, "LAK": -1.0}, {"member": "3.12% of the In sites (6.1×10²⁰ cm⁻³)", "HSE06": -1.0, "r²SCAN": -1.0, "TASK": -1.0, "LAK": -1.0}, {"member": "3.7% of the In sites (7.3×10²⁰ cm⁻³)", "HSE06": -1.0, "r²SCAN": -1.0, "TASK": -1.0, "LAK": -1.0}, {"member": "6.25% of the In sites (1.2×10²¹ cm⁻³)", "HSE06": -1.0, "r²SCAN": -1.0, "TASK": -1.0, "LAK": -1.0}], "agreement": {"margin": 0.15, "all methods": {"on_each_member's_sign": {"agree": 4, "disagree": 0}, "on_each_pair's_order": {"agree": 0, "disagree": 0, "too_close_to_tell": 6}}, "TASK against r²SCAN": {"on_each_member's_sign": {"agree": 4, "disagree": 0}, "on_each_pair's_order": {"agree": 0, "disagree": 0, "too_close_to_tell": 6}, "mean_difference": 0.0, "mean_absolute_difference_as_percent_of_the_mean_size": 0.0, "mean_absolute_difference_in_changes_between_members_as_percent_of_their_mean_size": null}, "LAK against r²SCAN": {"on_each_member's_sign": {"agree": 4, "disagree": 0}, "on_each_pair's_order": {"agree": 0, "disagree": 0, "too_close_to_tell": 6}, "mean_difference": 0.0, "mean_absolute_difference_as_percent_of_the_mean_size": 0.0, "mean_absolute_difference_in_changes_between_members_as_percent_of_their_mean_size": null}, "HSE06 against r²SCAN": {"on_each_member's_sign": {"agree": 3, "disagree": 0}, "on_each_pair's_order": {"agree": 0, "disagree": 0, "too_close_to_tell": 3}, "mean_difference": 0.0, "mean_absolute_difference_as_percent_of_the_mean_size": 0.0, "mean_absolute_difference_in_changes_between_members_as_percent_of_their_mean_size": null}}}, {"quantity": "the change in the gap between the host's band edges, at the undoped lattice, in eV", "methods_and_checks": ["Plane-wave PAW calculations in VASP 6.6.1 (our patched build) of ordered supercells with the undoped lattice, on r²SCAN's structures (with rVV10 in a layered host), with no spin–orbit coupling. Our own script unfolds their bands onto the host's. None of these functionals has the carriers' dynamical screening, which narrows a real doped crystal's gap, and only the hybrid has part of their exchange. The gap's narrowing by carriers missed our check: for Si in β-Ga₂O₃ and Zn in GaAs, HSE06 gave only about 12% of that inferred from measurements, and the meta-GGAs about 5%. For 11 isovalent dopants in tetrahedral hosts and In₂O₃, HSE06's change of gap, with the lattice free, always had the measured sign, and a median error of 0.02 eV, or 18% (15 to 34% in the meta-GGAs). It missed our check on the differences between one host's dopants. The array's shape matters. For 147 dopants in two shapes of cell, scaled to one concentration, r²SCAN's change of gap differed by a median of 0.012 eV (28% of it), and for one in ten by over 0.04 eV, or more than its own size. The edges are the host's own, at Γ and at Γ, and each is the mean of any states that the dopant splits, at one k-point of the cell. Its own states, a split-off one or another valley may lie further into the gap."], "members": [{"member": "1.56% of the In sites (3.1×10²⁰ cm⁻³)", "r²SCAN": 0.004, "TASK": -0.003, "LAK": -0.005}, {"member": "3.12% of the In sites (6.1×10²⁰ cm⁻³)", "HSE06": -0.011, "r²SCAN": 0.012, "TASK": -0.001, "LAK": -0.006}, {"member": "3.7% of the In sites (7.3×10²⁰ cm⁻³)", "HSE06": -0.01, "r²SCAN": 0.02, "TASK": 0.008, "LAK": 0.002}, {"member": "6.25% of the In sites (1.2×10²¹ cm⁻³)", "HSE06": -0.014, "r²SCAN": 0.025, "TASK": 0.004, "LAK": -0.005}], "agreement": {"margin": 0.01, "all methods": {"on_each_member's_sign": {"agree": 0, "disagree": 2, "too_close_to_tell": 2}, "on_each_pair's_order": {"agree": 0, "disagree": 0, "too_close_to_tell": 6}}, "TASK against r²SCAN": {"on_each_member's_sign": {"agree": 0, "disagree": 0, "too_close_to_tell": 4}, "on_each_pair's_order": {"agree": 1, "disagree": 0, "too_close_to_tell": 5}, "mean_difference": -0.0133, "mean_absolute_difference_as_percent_of_the_mean_size": 86.9, "mean_absolute_difference_in_changes_between_members_as_percent_of_their_mean_size": 60.6}, "LAK against r²SCAN": {"on_each_member's_sign": {"agree": 0, "disagree": 0, "too_close_to_tell": 4}, "on_each_pair's_order": {"agree": 0, "disagree": 0, "too_close_to_tell": 6}, "mean_difference": -0.0188, "mean_absolute_difference_as_percent_of_the_mean_size": 123.0, "mean_absolute_difference_in_changes_between_members_as_percent_of_their_mean_size": 88.7}, "HSE06 against r²SCAN": {"on_each_member's_sign": {"agree": 0, "disagree": 2, "too_close_to_tell": 1}, "on_each_pair's_order": {"agree": 0, "disagree": 0, "too_close_to_tell": 3}, "mean_difference": -0.0307, "mean_absolute_difference_as_percent_of_the_mean_size": 161.4, "mean_absolute_difference_in_changes_between_members_as_percent_of_their_mean_size": null}}}, {"quantity": "the change in the gap once the lattice is free, in eV", "methods_and_checks": ["Plane-wave PAW calculations in VASP 6.6.1 (our patched build) of ordered supercells with the undoped lattice, on r²SCAN's structures (with rVV10 in a layered host), with no spin–orbit coupling. Our own script unfolds their bands onto the host's. None of these functionals has the carriers' dynamical screening, which narrows a real doped crystal's gap, and only the hybrid has part of their exchange. The gap's narrowing by carriers missed our check: for Si in β-Ga₂O₃ and Zn in GaAs, HSE06 gave only about 12% of that inferred from measurements, and the meta-GGAs about 5%. For 11 isovalent dopants in tetrahedral hosts and In₂O₃, HSE06's change of gap, with the lattice free, always had the measured sign, and a median error of 0.02 eV, or 18% (15 to 34% in the meta-GGAs). It missed our check on the differences between one host's dopants. The array's shape matters. For 147 dopants in two shapes of cell, scaled to one concentration, r²SCAN's change of gap differed by a median of 0.012 eV (28% of it), and for one in ten by over 0.04 eV, or more than its own size. The edges are the host's own, at Γ and at Γ, and each is the mean of any states that the dopant splits, at one k-point of the cell. Its own states, a split-off one or another valley may lie further into the gap. To that is added the undoped host's change of gap, in r²SCAN, under the strain that would free the doped cell."], "members": [{"member": "1.56% of the In sites (3.1×10²⁰ cm⁻³)", "r²SCAN": 0.048, "TASK": 0.041, "LAK": 0.039}, {"member": "3.12% of the In sites (6.1×10²⁰ cm⁻³)", "HSE06": 0.077, "r²SCAN": 0.1, "TASK": 0.087, "LAK": 0.082}, {"member": "3.7% of the In sites (7.3×10²⁰ cm⁻³)", "HSE06": 0.091, "r²SCAN": 0.121, "TASK": 0.109, "LAK": 0.103}, {"member": "6.25% of the In sites (1.2×10²¹ cm⁻³)", "HSE06": 0.16, "r²SCAN": 0.199, "TASK": 0.178, "LAK": 0.169}], "agreement": {"margin": 0.01, "all methods": {"on_each_member's_sign": {"agree": 4, "disagree": 0}, "on_each_pair's_order": {"agree": 6, "disagree": 0}}, "TASK against r²SCAN": {"on_each_member's_sign": {"agree": 4, "disagree": 0}, "on_each_pair's_order": {"agree": 6, "disagree": 0}, "mean_difference": -0.0133, "mean_absolute_difference_as_percent_of_the_mean_size": 11.3, "mean_absolute_difference_in_changes_between_members_as_percent_of_their_mean_size": 9.1}, "LAK against r²SCAN": {"on_each_member's_sign": {"agree": 4, "disagree": 0}, "on_each_pair's_order": {"agree": 6, "disagree": 0}, "mean_difference": -0.0188, "mean_absolute_difference_as_percent_of_the_mean_size": 16.0, "mean_absolute_difference_in_changes_between_members_as_percent_of_their_mean_size": 13.3}, "HSE06 against r²SCAN": {"on_each_member's_sign": {"agree": 3, "disagree": 0}, "on_each_pair's_order": {"agree": 3, "disagree": 0}, "mean_difference": -0.0307, "mean_absolute_difference_as_percent_of_the_mean_size": 21.9, "mean_absolute_difference_in_changes_between_members_as_percent_of_their_mean_size": 16.2}}}, {"quantity": "the Fermi level's depth into the valence band, in eV", "methods_and_checks": ["Plane-wave PAW calculations in VASP 6.6.1 (our patched build) of ordered supercells with the undoped lattice, on r²SCAN's structures (with rVV10 in a layered host), with no spin–orbit coupling. Our own script unfolds their bands onto the host's. The rise of the absorption edge, or of the Fermi level over the valence edge, missed our check: for 10 donors in oxides and GaN, HSE06's was always above the measured one, by a median of 0.24 eV, or 82%, and the meta-GGAs' by 0.23 to 0.29 eV. It had the right order in 39 of the 41 pairs of one lab's samples that differ by over 0.05 eV. Between two shapes of cell, for 120 donors and acceptors in r²SCAN, the dopant's effect on the Fermi level differed by a median of 0.006 eV (2% of its depth), and for one in ten by over 0.04 eV (9%). Its effect on the mass differed by under 4% of the mass for nine in ten."], "members": [{"member": "1.56% of the In sites (3.1×10²⁰ cm⁻³)", "r²SCAN": 0.109, "TASK": 0.113, "LAK": 0.103}, {"member": "3.12% of the In sites (6.1×10²⁰ cm⁻³)", "HSE06": 0.178, "r²SCAN": 0.168, "TASK": 0.176, "LAK": 0.159}, {"member": "3.7% of the In sites (7.3×10²⁰ cm⁻³)", "HSE06": 0.201, "r²SCAN": 0.186, "TASK": 0.195, "LAK": 0.177}, {"member": "6.25% of the In sites (1.2×10²¹ cm⁻³)", "HSE06": 0.279, "r²SCAN": 0.261, "TASK": 0.274, "LAK": 0.249}], "agreement": {"margin": 0.03, "all methods": {"on_each_member's_sign": {"agree": 4, "disagree": 0}, "on_each_pair's_order": {"agree": 5, "disagree": 0, "too_close_to_tell": 1}}, "TASK against r²SCAN": {"on_each_member's_sign": {"agree": 4, "disagree": 0}, "on_each_pair's_order": {"agree": 5, "disagree": 0, "too_close_to_tell": 1}, "mean_difference": 0.0085, "mean_absolute_difference_as_percent_of_the_mean_size": 4.7, "mean_absolute_difference_in_changes_between_members_as_percent_of_their_mean_size": 5.9}, "LAK against r²SCAN": {"on_each_member's_sign": {"agree": 4, "disagree": 0}, "on_each_pair's_order": {"agree": 5, "disagree": 0, "too_close_to_tell": 1}, "mean_difference": -0.009, "mean_absolute_difference_as_percent_of_the_mean_size": 5.0, "mean_absolute_difference_in_changes_between_members_as_percent_of_their_mean_size": 3.8}, "HSE06 against r²SCAN": {"on_each_member's_sign": {"agree": 3, "disagree": 0}, "on_each_pair's_order": {"agree": 2, "disagree": 0, "too_close_to_tell": 1}, "mean_difference": 0.0143, "mean_absolute_difference_as_percent_of_the_mean_size": 7.0, "mean_absolute_difference_in_changes_between_members_as_percent_of_their_mean_size": 8.6}}}, {"quantity": "the holes' optical mass, in free electron masses", "methods_and_checks": ["Plane-wave PAW calculations in VASP 6.6.1 (our patched build) of ordered supercells with the undoped lattice, on r²SCAN's structures (with rVV10 in a layered host), with no spin–orbit coupling. Our own script unfolds their bands onto the host's. The masses missed our check against measured plasma energies: for 10 pairs of host and dopant, HSE06's median error was 32%, and the meta-GGAs' 19 to 34%. In HSE06, Mo in In₂O₃ got no mass, and counts as a miss. P in Ge was within 1%, Sn in In₂O₃ about 10% too light, C in GaAs 45% too heavy, and Nb in SrTiO₃ 65% too light. Two labs' masses for Al in ZnO themselves differ by a factor of 1.8. Between two shapes of cell, for 120 donors and acceptors in r²SCAN, the dopant's effect on the Fermi level differed by a median of 0.006 eV (2% of its depth), and for one in ten by over 0.04 eV (9%). Its effect on the mass differed by under 4% of the mass for nine in ten."], "members": [{"member": "1.56% of the In sites (3.1×10²⁰ cm⁻³)", "r²SCAN": 0.493, "TASK": 0.485, "LAK": 0.535}, {"member": "3.12% of the In sites (6.1×10²⁰ cm⁻³)", "HSE06": 0.496, "r²SCAN": 0.517, "TASK": 0.503, "LAK": 0.556}, {"member": "3.7% of the In sites (7.3×10²⁰ cm⁻³)", "HSE06": 0.499, "r²SCAN": 0.522, "TASK": 0.506, "LAK": 0.56}, {"member": "6.25% of the In sites (1.2×10²¹ cm⁻³)", "HSE06": 0.53, "r²SCAN": 0.555, "TASK": 0.533, "LAK": 0.588}], "agreement": {"margin": 0.04, "all methods": {"on_each_member's_sign": {"agree": 4, "disagree": 0}, "on_each_pair's_order": {"agree": 1, "disagree": 0, "too_close_to_tell": 5}}, "TASK against r²SCAN": {"on_each_member's_sign": {"agree": 4, "disagree": 0}, "on_each_pair's_order": {"agree": 1, "disagree": 0, "too_close_to_tell": 5}, "mean_difference": -0.015, "mean_absolute_difference_as_percent_of_the_mean_size": 2.9, "mean_absolute_difference_in_changes_between_members_as_percent_of_their_mean_size": null}, "LAK against r²SCAN": {"on_each_member's_sign": {"agree": 4, "disagree": 0}, "on_each_pair's_order": {"agree": 1, "disagree": 0, "too_close_to_tell": 5}, "mean_difference": 0.038, "mean_absolute_difference_as_percent_of_the_mean_size": 7.3, "mean_absolute_difference_in_changes_between_members_as_percent_of_their_mean_size": null}, "HSE06 against r²SCAN": {"on_each_member's_sign": {"agree": 3, "disagree": 0}, "on_each_pair's_order": {"agree": 0, "disagree": 0, "too_close_to_tell": 3}, "mean_difference": -0.023, "mean_absolute_difference_as_percent_of_the_mean_size": 4.3, "mean_absolute_difference_in_changes_between_members_as_percent_of_their_mean_size": null}}}, {"quantity": "the holes' optical mass over that of the undoped host's rigid bands with as many, less one, in %", "methods_and_checks": ["Plane-wave PAW calculations in VASP 6.6.1 (our patched build) of ordered supercells with the undoped lattice, on r²SCAN's structures (with rVV10 in a layered host), with no spin–orbit coupling. Our own script unfolds their bands onto the host's. Between two shapes of cell, for 120 donors and acceptors in r²SCAN, the dopant's effect on the Fermi level differed by a median of 0.006 eV (2% of its depth), and for one in ten by over 0.04 eV (9%). Its effect on the mass differed by under 4% of the mass for nine in ten."], "members": [{"member": "1.56% of the In sites (3.1×10²⁰ cm⁻³)", "r²SCAN": 2.0, "TASK": 2.0, "LAK": 2.0}, {"member": "3.12% of the In sites (6.1×10²⁰ cm⁻³)", "HSE06": 2.0, "r²SCAN": 3.0, "TASK": 3.0, "LAK": 3.0}, {"member": "3.7% of the In sites (7.3×10²⁰ cm⁻³)", "HSE06": 1.0, "r²SCAN": 3.0, "TASK": 3.0, "LAK": 3.0}, {"member": "6.25% of the In sites (1.2×10²¹ cm⁻³)", "HSE06": 3.0, "r²SCAN": 4.0, "TASK": 4.0, "LAK": 3.0}], "agreement": {"margin": 8.0, "all methods": {"on_each_member's_sign": {"agree": 0, "disagree": 0, "too_close_to_tell": 4}, "on_each_pair's_order": {"agree": 0, "disagree": 0, "too_close_to_tell": 6}}, "TASK against r²SCAN": {"on_each_member's_sign": {"agree": 0, "disagree": 0, "too_close_to_tell": 4}, "on_each_pair's_order": {"agree": 0, "disagree": 0, "too_close_to_tell": 6}, "mean_difference": 0.0, "mean_absolute_difference_as_percent_of_the_mean_size": null, "mean_absolute_difference_in_changes_between_members_as_percent_of_their_mean_size": null}, "LAK against r²SCAN": {"on_each_member's_sign": {"agree": 0, "disagree": 0, "too_close_to_tell": 4}, "on_each_pair's_order": {"agree": 0, "disagree": 0, "too_close_to_tell": 6}, "mean_difference": -0.25, "mean_absolute_difference_as_percent_of_the_mean_size": null, "mean_absolute_difference_in_changes_between_members_as_percent_of_their_mean_size": null}, "HSE06 against r²SCAN": {"on_each_member's_sign": {"agree": 0, "disagree": 0, "too_close_to_tell": 3}, "on_each_pair's_order": {"agree": 0, "disagree": 0, "too_close_to_tell": 3}, "mean_difference": -1.33, "mean_absolute_difference_as_percent_of_the_mean_size": null, "mean_absolute_difference_in_changes_between_members_as_percent_of_their_mean_size": null}}}, {"quantity": "the rise of the vertical absorption edge with holes, at the undoped lattice, in eV", "methods_and_checks": ["Plane-wave PAW calculations in VASP 6.6.1 (our patched build) of ordered supercells with the undoped lattice, on r²SCAN's structures (with rVV10 in a layered host), with no spin–orbit coupling. Our own script unfolds their bands onto the host's. None of these functionals has the carriers' dynamical screening, which narrows a real doped crystal's gap, and only the hybrid has part of their exchange. The rise of the absorption edge, or of the Fermi level over the valence edge, missed our check: for 10 donors in oxides and GaN, HSE06's was always above the measured one, by a median of 0.24 eV, or 82%, and the meta-GGAs' by 0.23 to 0.29 eV. It had the right order in 39 of the 41 pairs of one lab's samples that differ by over 0.05 eV."], "members": [{"member": "1.56% of the In sites (3.1×10²⁰ cm⁻³)", "r²SCAN": 0.205, "TASK": 0.196, "LAK": 0.179}, {"member": "3.12% of the In sites (6.1×10²⁰ cm⁻³)", "HSE06": 0.312, "r²SCAN": 0.321, "TASK": 0.307, "LAK": 0.281}, {"member": "3.7% of the In sites (7.3×10²⁰ cm⁻³)", "HSE06": 0.352, "r²SCAN": 0.363, "TASK": 0.35, "LAK": 0.32}, {"member": "6.25% of the In sites (1.2×10²¹ cm⁻³)", "HSE06": 0.487, "r²SCAN": 0.503, "TASK": 0.48, "LAK": 0.439}], "agreement": {"margin": 0.03, "all methods": {"on_each_member's_sign": {"agree": 4, "disagree": 0}, "on_each_pair's_order": {"agree": 6, "disagree": 0}}, "TASK against r²SCAN": {"on_each_member's_sign": {"agree": 4, "disagree": 0}, "on_each_pair's_order": {"agree": 6, "disagree": 0}, "mean_difference": -0.0148, "mean_absolute_difference_as_percent_of_the_mean_size": 4.2, "mean_absolute_difference_in_changes_between_members_as_percent_of_their_mean_size": 4.6}, "LAK against r²SCAN": {"on_each_member's_sign": {"agree": 4, "disagree": 0}, "on_each_pair's_order": {"agree": 6, "disagree": 0}, "mean_difference": -0.0432, "mean_absolute_difference_as_percent_of_the_mean_size": 12.4, "mean_absolute_difference_in_changes_between_members_as_percent_of_their_mean_size": 12.5}, "HSE06 against r²SCAN": {"on_each_member's_sign": {"agree": 3, "disagree": 0}, "on_each_pair's_order": {"agree": 3, "disagree": 0}, "mean_difference": -0.012, "mean_absolute_difference_as_percent_of_the_mean_size": 3.0, "mean_absolute_difference_in_changes_between_members_as_percent_of_their_mean_size": 3.8}}}, {"quantity": "the lattice's mean linear strain over the dopants' density, in Å³", "methods_and_checks": ["r²SCAN in VASP 6.6.1 (our patched build): the stress of an ordered supercell, relaxed at the undoped lattice, over the host's stiffness. Against measured lattices, for 17 dopants in Si, Ge, diamond, GaAs, GaSb and two oxides, the median error in the strain over the dopants' density was 0.25 Å³, or 9%, with every sign right, which passed our check. In those oxides, Nb's in SrTiO₃ was 1% too large, and Sn's in In₂O₃ 37% too small. It has no layered host."], "members": [{"member": "1.56% of the In sites (3.1×10²⁰ cm⁻³)", "r²SCAN": -8.21}, {"member": "3.12% of the In sites (6.1×10²⁰ cm⁻³)", "r²SCAN": -8.18}, {"member": "3.7% of the In sites (7.3×10²⁰ cm⁻³)", "r²SCAN": -7.96}, {"member": "6.25% of the In sites (1.2×10²¹ cm⁻³)", "r²SCAN": -8.1}]}]}